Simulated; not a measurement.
{"formula": "AgCuZnSiTe4", "space_group": "I-4", "property": "point defect", "of": {"defect": "Mg on Cu's site"}, "method": {"name": "r²SCAN+rVV10 supercell at one k-point, searched from several starting structures in PBEsol, corrected for its size, and set against HSE06's band edges", "program": "VASP 6.6.1, with our DFT code for the band edges and the permittivity, and pydefect 0.10.1 for the correction", "known_error": "Twenty donors' levels were 0.15 eV from measured ones on average, but the seven deeper than 0.1 eV were 0.4 off and the worst 1.4; formation energies were 0.5 eV off for Schottky and Frenkel pairs, nearly all in halides, and a like calculation of neutral oxygen vacancies was 0.8 eV off."}, "notes": ["Charges from +1 to −1 were calculated, in a supercell of 48 atoms whose images lie 11.3 Å apart. There, at one mean-value k-point, away from Γ, VASP relaxed seven defect structures with PBEsol, and then, with r²SCAN+rVV10, the best at each charge that the defect held. A relaxation stops, often at its first step in the second functional, once it is predicted to gain under 4 meV more in the first or 8 meV in the second, and that gain is counted. One that runs out of steps may have up to 50 meV left. The size correction (after Kumagai and Oba) uses a static permittivity of 11.1 to 11.9 by axis, from our DFT code's perturbation theory with r²SCAN. That functional gives this crystal a direct gap of only 0.48 eV, so the permittivity is a rough one, from a coarse k-mesh that avoids the points of high symmetry.", "Only the nearest neighbours are listed, so longer bonds may be left out.", "The remaining notes are on the crystal's structure and ground state.", "The ground state's two gaps alone don't show whether spin–orbit coupling has inverted the bands.", "r²SCAN+rVV10 puts Cu's and Ag's filled d levels too high, so such a compound's gap is typically 0.6 to 1.1 eV too narrow, and can close.", "With spin–orbit coupling a gap in r²SCAN+rVV10 is usually too narrow, unless the bands are inverted, so it needn't be nearer the real one than the gap without."], "caution": "Some of these results are doubtful; see the notes after them.", "values": {"host_band_gap_eV": 0.98, "stable_charges": [1, 0], "further_charges_may_be_stable": true, "transition_levels": [{"charges": "+1/0", "above_valence_band_eV": 0.97, "below_conduction_band_eV": 0.01, "kind": "shallow donor"}], "formation_energy_with_fermi_level_at_valence_band_top_eV": {"+1": 0.4, "0": 1.36}, "formation_energy_with_fermi_level_in_mid_gap_eV": 0.89, "growth_for_these_energies": {"favours_the_defect": "most", "chemical_potentials_from_elements_at_0_K_eV": {"Mg": -2.12, "Cu": -0.22}, "in_equilibrium_with": ["the phases into which the crystal would decompose, in its place", "solid Si₂Te₃ from our own calculations", "solid SiTe₂ (structure by analogy)", "solid Cu₃SiTe₄ from Alexandria", "solid MgTe₂ from the Materials Project"]}}, "structure": {"cell": {"a": 6.038, "c": 12.176}, "sites": [["Ag", "2a", 0, 0, 0], ["Cu", "2b", 0, 0, 0.5], ["Zn", "2c", 0, 0.5, 0.25], ["Si", "2d", 0, 0.5, 0.75], ["Te", "8g", 0.228, 0.2461, 0.6266]], "relaxed_in": "r²SCAN+rVV10", "starting_structure": "a calculated one from the Open Quantum Materials Database"}, "ground_state": {"method": "r²SCAN+rVV10", "program": "our DFT code", "energy_above_hull_meV_per_atom": 28, "magnetic_order": "none"}, "notes_on_the_results": {"notes": ["Aligned by the mean electrostatic potential, HSE06's valence-band top lies 0.36 eV below r²SCAN+rVV10's, and its conduction-band bottom 0.16 eV above r²SCAN+rVV10's, whose gap is 0.46 eV with the supercell's settings. These values leave out spin–orbit coupling, which narrows the ground state's gap by 0.17 eV. Unless it is said below, a deep level stays put while those edges move, so its depth changes by that edge's shift.", "The level (+1/0) is shallow: no deeper state of its electron was found by a search that began in PBEsol, and a hydrogen-like model with a calculated band mass of 0.13 free-electron masses binds it by roughly 0.013 eV.", "At a charge of +1, it has 4 Te at 2.72 Å, where Cu had 4 Te at 2.55 Å.", "These energies put the crystal 28 meV per atom above its competing phases of other formulas, which is within the functional's error, so it is taken as level with them, which narrows the chemical potentials' range or fixes them.", "At a charge of −1 the extra electrons spread widely from each of the search's usual starting structures that settled in PBEsol, whose conduction band lies too low. So two distorted starting structures were relaxed again at a k-point where that band lies 0.37 eV higher. None gave a settled structure with those electrons localised in the gap. A DX centre isn't ruled out."]}, "run_times": {"this_property": ["Our DFT code, r²SCAN single point, 2 runs (8 atoms): 7 s (4×4×4 k-mesh) and 31 s (200 k-points) on 4 vCPUs (Intel Xeon).", "Our DFT code, r²SCAN single point with band energies, 3 runs (8 atoms): from 6 s (5×5×5 k-mesh, bands at 3 k-points) to 46 s (5×5×5 k-mesh, bands at 97 k-points) on 4 vCPUs, summing to 63 s.", "Our DFT code, HSE06 single point with band energies (8 atoms, 75 k-points, bands at 2 k-points): 2.1 min on 16 vCPUs (AMD EPYC).", "Our DFT code, HSE06 single point (8 atoms, 75 k-points): 58 s on 16 vCPUs (AMD EPYC).", "Our DFT code, r²SCAN DFPT permittivity and Born charges with their ground state (8 atoms, 4×4×4 k-mesh): 3.7 min on 16 vCPUs (AMD EPYC).", "Our DFT code, r²SCAN DFPT Γ-point phonons with their ground state (8 atoms, 4×4×4 k-mesh): 13 min on 16 vCPUs (AMD EPYC).", "pydefect, finite-size charge corrections, 7 runs: 2 to 3 s each on 4 vCPUs (AMD EPYC), summing to 15 s.", "Its runs, timed or not, include those on the perfect crystal, and any on an element, but not those behind its hull of competing phases."]}}